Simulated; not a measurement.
{"formula": "HgAu2Te2", "space_group": "C2/m", "property": "electric field gradients and quadrupole couplings", "method": {"name": "r²SCAN+rVV10", "program": "dft", "known_error": "These runs use's own PAW data, which differ from the ground state's."}, "notes": ["The gradients are for atoms at rest. Vzz is the tensor's principal value of largest size. A coupling is the size of eQVzz/h, for the isotope's tabulated quadrupole moment Q (Stone, IAEA, INDC(NDS)-0833, 2021).", "Spin–orbit coupling is left out, which can move the gradients at and beside Hg, Au and Te. In our tests it moved some heavy elements' by next to nothing, and Bi's in Bi₂Se₃ by over half.", "We haven't compared a gradient at Hg with measurement, so the known error doesn't cover it.", "The remaining notes are on the crystal's structure and ground state.", "Without spin–orbit coupling, a narrow gap in r²SCAN+rVV10 of a compound of Sb, Te, Hg or Tl can be too wide as well as too narrow."], "caution": "The crystal's structure or ground state is in some doubt; see the notes after the results.", "structure": {"cell": {"a": 8.704, "b": 7.736, "c": 4.703, "beta": 114.1}, "sites": [["Hg", "2a", 0, 0, 0], ["Au", "4f", 0.25, 0.25, 0.5], ["Te", "4i", 0.2878, 0, 0.8951]], "relaxed_in": "r²SCAN+rVV10", "starting_structure": "a calculated one from the Alexandria database"}, "values": {"sites": {"Hg": {"Vzz_1e21_V_per_m2": -45.1, "asymmetry": 0.29, "isotope": "201Hg", "quadrupole_coupling_size_MHz": 422, "highest_NQR_line_MHz": 214}, "Au": {"Vzz_1e21_V_per_m2": -45.9, "asymmetry": 0.18, "Vzz_axis": "towards a neighbouring Te", "isotope": "197Au", "quadrupole_coupling_size_MHz": 607, "highest_NQR_line_MHz": 305}, "Te": {"Vzz_1e21_V_per_m2": 26.6, "asymmetry": 0.73}}}, "ground_state": {"method": "r²SCAN+rVV10", "program": "dft", "energy_above_hull_meV_per_atom": 69, "magnetic_order": "none"}, "notes_on_the_results": {"notes": ["By Löwdin's projections in the DFT code, Au's d orbitals hold 9.76 electrons, and dxy + dx²−y² − (dxz + dyz)/2 − dz² is +0.16, with z along the axis of Vzz. These counts move charge from anions to cations, so they compare only between sites with like neighbours, and to about 0.03 electron. A positive imbalance makes Vzz more positive, but uneven p orbitals, which aren't counted, often outweigh it.", "The gradient at Au is less sure than the known error says. Those of linear gold(I) were 11 to 38% too small, and those of square-planar gold(III) up to 1.9 mm/s off, most of all where the measured one is near zero.", "The remaining notes are on the crystal's structure and ground state.", "The crystal's relaxation moved far from the starting structure.", "The crystal's strongest bonds, judged by their lengths, formed layers before its relaxation, and now form a three-dimensional network."]}, "run_times": {"this_property": ["r²SCAN+rVV10 single point with electric field gradients (5 atoms, 288 k-points): 12 s on 4 vCPUs (Intel Xeon).", "r²SCAN+rVV10 single point (5 atoms, 288 k-points): 34 s on 4 vCPUs (Intel Xeon).", "Together these used 3.1 vCPU-minutes."]}}